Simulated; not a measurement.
{"film": "amorphous In–Ga–Zn oxide (In:Ga:Zn = 1:1:4)", "defect": "an oxygen vacancy", "method": "Plane-wave PAW DFT in VASP 6.6.1, with the potentials In_d, Ga_d_GW, Zn, O and H, at 450 eV, in a periodic amorphous cell of about 72 metal atoms, made self-consistent at the one k-point (¼, ¼, ¼). Each run begins with a rough one in PBEsol, which in a charged cell gives a BRMIX warning, as it starts from neutral atoms. Every run is a single point at a structure that r²SCAN relaxed in our DFT code, in a cell that a learned potential had quenched. A defect's structure is a minimum from a search about one site. It needn't be the lowest there, nor its charge the stable one. The cell has one defect for about 100 O, and a uniform background cancels any charge. Its O are matched to the perfect film's by the least movement, which also names any vacant site, and a distance from the defect is from the nearest of that site and its H. The O K edge is the absorption of X-rays by one O's 1s electron, in the dipole approximation, as the mean of three polarisations. The cell is made self-consistent, without spin, with a whole 1s electron or half of one taken from that O and from the cell, in the meta-GGA r²SCAN or LAK. With that density held, the empty levels are found at four special k-points. A line's energy is its level, plus the cost in total energy of the whole hole in the same functional, plus one constant for each method, which puts crystalline ZnO's highest peak at 537.6 eV, the median of seven published spectra, which span 1.1 eV. Lines are Gaussians, 1 eV wide at half height, and there are no vibrations or excitations of a second electron. Everything is for 528 to 548 eV. The edge is where the cross-section first reaches 0.25 Mb, the mean energy is weighted by it, and a peak is a maximum that stands out by 3% of the highest. An initial-state shift is the depth of r²SCAN's 1s level with no hole, less the mean in the perfect cell. For that, the levels of the half of the atoms that lie furthest from the defect are aligned with the perfect cell's. The O is the hydroxyl's, or at a vacancy the one within 4 Å whose level the vacancy changes most, up or down. It's compared with the O at the same site of the perfect film. A film's spectrum would be the mean over all its O. The initial-state shifts aren't corrected for the charged defect's periodic images or background. In, Ga and Zn count as bonded to O within 2.65, 2.35 and 2.5 Å, and to H within 2.45, 2.2 and 2.25, and H to O within 1.3.", "film's_making": "The film is modelled by 6 cubic, periodic and stoichiometric cells of 156 atoms, with no surface and no hydrogen of their own. A learned potential cooled each from a melt, at 10 K/ps from 1,900 to 700 K, at no pressure. 2 more of this film's cells were dropped for beginning to crystallise. r²SCAN relaxed the cells to zero pressure, though a cube keeps a shear stress of about 1 GPa, and aged them: it put a vacancy (neutral, and +2) or a proton at each O, or a hydride beside each metal atom, relaxed, undid that and relaxed again, and kept any form that was over 0.04 eV lower with no O–O or metal–metal bond. A wider search can still find lower ones. A sputtered or ALD film isn't made so, and its structure may differ.", "known_errors": "At three sites in r²SCAN with a whole hole, a 3×3×3 mesh in place of the four k-points changed the cross-section by 1% on average, and moved the edge and peaks by at most 0.1 eV, though a faint peak can come or go. No larger cell was tried, and no second code has repeated a spectrum.", "lab_check": "Six measured peaks of crystalline β-Ga₂O₃, In₂O₃ and Mg(OH)₂ were compared with our nearest ones. On the scale that we had fixed beforehand, from the highest peaks of ZnO and MgO, r²SCAN's with a whole hole were 1.0 eV off on average, or 30% of the peaks' spacing, which misses our bar of 15%. That matched different peaks of MgO, so after seeing the spectra we set the scale here on ZnO alone. On it the miss is 0.5 eV (15%) with a whole hole in either functional, which is no fresh test. Half a hole does as well on the oxides, but gives no separate first peak in the hydroxide. The heights weren't checked, and we found no measured spectrum of a film like these or of a defect.", "series": "O K edges: oxygen vacancies in amorphous In–Ga–Zn oxide (In:Ga:Zn = 1:1:4)", "cell": {"name": "cell 6, site 94", "atoms_with_no_defect": "In12 Ga12 Zn48 O84", "side_Å": 12.51, "film's_density_g/cm³": 5.7}, "charge": "+2", "metals_about_the_vacant_site_in_the_perfect_film": "InGaZn2", "atoms_within_4_Å_of_the_defect_or_described_below,_by_their_numbers_in_this_cell,_xyz_in_Å": "the vacant site: 0.00 0.00 0.00; O 148: -1.05 -0.56 -1.06; Zn 37: -0.17 1.50 -1.48; O 79: 1.64 1.16 -0.95; Zn 58: -2.20 -0.37 0.51; Ga 17: -0.01 -2.14 -0.90; O 119: 0.80 -2.14 0.77; In 7: 2.17 0.86 1.06; O 103: -1.35 -0.60 2.29; Ga 15: 0.21 -1.59 2.46; O 102: 1.22 -1.92 -2.25; Zn 68: 2.27 -0.19 -2.31; O 150: 1.55 -0.34 2.83; Ga 19: -2.02 -0.26 -2.68; O 153: -3.23 1.13 0.00; O 126: -1.05 3.13 -1.04; O 118: -1.10 1.27 -3.23; O 154: 1.70 2.31 2.47; O 143: -1.83 2.67 2.04; Zn 55: -2.52 2.92 0.24; O 141: -0.98 -3.73 -0.84; O 80: 3.80 -0.43 1.12", "O": "atom 148", "is": "the most changed O within 4 Å", "neighbours_(and_how_many_O_each_metal_has)": "Ga at 1.90 Å (4 O), Ga at 1.91 Å (4 O), Zn at 1.95 Å (4 O), Zn at 2.27 Å (4 O)", "from_the_defect_Å": 1.59, "in_the_perfect_film": "Ga at 1.84 Å (4 O), Ga at 1.88 Å (5 O), Zn at 2.02 Å (5 O), Zn at 2.25 Å (5 O)", "moved_from_there_Å": 1.06, "initial-state_shift_in_r²SCAN_eV": 1.16, "of_which_the_change_from_the_perfect_film_eV": 1.23, "absorption_in_the_perfect_film": {"cross-section_in_Mb_at_every_0.5_eV_from_528_eV": {"r²SCAN, whole hole": "0.00 0.00 0.00 0.00 0.00 0.01 0.02 0.07 0.15 0.26 0.42 0.60 0.78 0.90 0.95 0.94 0.86 0.77 0.73 0.75 0.75 0.76 0.79 0.80 0.80 0.77 0.68 0.62 0.56 0.51 0.44 0.38 0.36 0.34 0.32 0.33 0.36 0.36 0.36 0.36 0.34", "r²SCAN, half a hole": "0.00 0.00 0.00 0.00 0.00 0.02 0.05 0.10 0.17 0.26 0.37 0.51 0.66 0.79 0.90 0.96 0.91 0.84 0.85 0.87 0.88 0.87 0.91 0.98 1.01 0.93 0.88 0.84 0.77 0.66 0.55 0.50 0.44 0.41 0.40 0.43 0.43 0.43 0.43 0.40 0.37", "LAK, whole hole": "0.00 0.00 0.00 0.00 0.00 0.01 0.03 0.08 0.16 0.26 0.41 0.58 0.76 0.89 0.95 0.90 0.80 0.72 0.70 0.73 0.74 0.74 0.76 0.77 0.77 0.73 0.65 0.59 0.54 0.49 0.42 0.37 0.35 0.32 0.32 0.34 0.36 0.35 0.35 0.35 0.33"}, "peaks_in_eV_(and_Mb)": {"r²SCAN, whole hole": "535.1 (0.95), 539.5 (0.80)", "r²SCAN, half a hole": "535.5 (0.96), 539.9 (1.01), 546.6 (0.43)", "LAK, whole hole": "535.0 (0.95), 539.3 (0.77)"}, "edge_eV": {"r²SCAN, whole hole": 532.45, "r²SCAN, half a hole": 532.42, "LAK, whole hole": 532.44}, "mean_energy_eV": {"r²SCAN, whole hole": 539.01, "r²SCAN, half a hole": 539.37, "LAK, whole hole": 539.0}}, "absorption_with_the_defect": {"cross-section_in_Mb_at_every_0.5_eV_from_528_eV": {"r²SCAN, whole hole": "0.00 0.00 0.00 0.00 0.00 0.00 0.00 0.00 0.02 0.09 0.27 0.52 0.75 0.95 1.16 1.26 1.38 1.35 1.10 0.96 1.00 0.93 0.74 0.58 0.47 0.45 0.42 0.36 0.32 0.28 0.27 0.30 0.32 0.36 0.39 0.37 0.34 0.34 0.33 0.33 0.35", "r²SCAN, half a hole": "0.00 0.00 0.00 0.00 0.00 0.00 0.00 0.02 0.06 0.15 0.29 0.42 0.54 0.71 0.89 1.12 1.39 1.43 1.33 1.37 1.37 1.23 1.02 0.82 0.74 0.70 0.60 0.51 0.42 0.37 0.38 0.39 0.42 0.46 0.44 0.41 0.41 0.39 0.38 0.40 0.42", "LAK, whole hole": "0.00 0.00 0.00 0.00 0.00 0.00 0.00 0.00 0.02 0.11 0.32 0.55 0.73 0.92 1.12 1.29 1.40 1.26 1.00 0.91 0.96 0.89 0.71 0.55 0.44 0.43 0.41 0.35 0.30 0.27 0.27 0.29 0.32 0.36 0.38 0.36 0.34 0.34 0.33 0.33 0.34"}, "peaks_in_eV_(and_Mb)": {"r²SCAN, whole hole": "536.2 (1.40), 545.0 (0.39)", "r²SCAN, half a hole": "536.3 (1.45), 537.7 (1.39), 544.5 (0.46)", "LAK, whole hole": "536.0 (1.40), 538.1 (0.96), 545.0 (0.38)"}, "edge_eV": {"r²SCAN, whole hole": 532.95, "r²SCAN, half a hole": 532.86, "LAK, whole hole": 532.86}, "mean_energy_eV": {"r²SCAN, whole hole": 538.64, "r²SCAN, half a hole": 539.05, "LAK, whole hole": 538.61}}, "change_from_the_perfect_film_eV": {"edge": {"r²SCAN, whole hole": 0.5, "r²SCAN, half a hole": 0.44, "LAK, whole hole": 0.41}, "mean energy": {"r²SCAN, whole hole": -0.37, "r²SCAN, half a hole": -0.32, "LAK, whole hole": -0.39}}, "run_times": ["r²SCAN ground state, with core levels and field gradients, in VASP, 2 runs (155 to 156 atoms): 728 to 740 s each on 16 vCPUs (Intel Xeon).", "r²SCAN single point with a core hole, and its absorption at that density, in VASP, 2 runs (155 to 156 atoms): 1,166 to 2,223 s each on 16 vCPUs (AMD EPYC, Intel Xeon).", "r²SCAN single point with half a core hole, and its absorption at that density, in VASP, 2 runs (155 to 156 atoms): 2,082 to 2,215 s each on 16 vCPUs (AMD EPYC, Intel Xeon).", "LAK single point with a core hole, and its absorption at that density, in VASP, 2 runs (155 to 156 atoms): 2,137 to 2,180 s each on 16 vCPUs (AMD EPYC).", "LAK ground state, with core levels and field gradients, in VASP, 2 runs (155 to 156 atoms): 534 to 934 s each on 16 vCPUs (AMD EPYC, Intel Xeon)."]}